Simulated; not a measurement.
{"fragment": "O", "formula": "O", "covered_by": "OH*, 4 in the cell, or 2.5 a nm²", "face": "IrSi(011)", "about": "Part of a network of reactions for the thermal atomic layer deposition of IrSi on itself. The slab was cut from the crystal at rev-vdW-DF2's lattice (a = 5.556, b = 3.295, c = 6.265 Å), and is 7.4 Å thick, with its lowest 50% of atoms held and Si outermost. In rev-vdW-DF2 it had the lowest surface energy, by only 1 to 3%, of 38 endings of 9 low-index faces that aren't polar, each in its smallest cell, at chemical potentials midway between those of the film's equilibria with its two neighbouring solids. In rev-vdW-DF2's tests of this slab with Cl, CO and an adatom, a finer k-mesh than the energies' moved an energy of adsorption by up to 0.03 eV (1.6%), and more held layers by 0.07 eV (4.1%), where the percentages are of those energies' mean size.", "method": "Plane-wave PAW DFT in our DFT code. rev-vdW-DF2 made the structures and vibrations, from starts that learned potentials proposed, and r²SCAN+rVV10, optB88-vdW and RPBE are single points on those structures. optB88-vdW is close kin to rev-vdW-DF2, so their agreement shows little. RPBE has no dispersion, so it binds large fragments too weakly, to the slab and to each other. A star marks what is adsorbed. Energies are electronic, with no zero-point energy unless they say so. PET-MAD ran with D3 dispersion. The slab is Ir48Si48, with its lowest 48 atoms held, in a cell of 1.57 nm² by 22.5 Å, with a dipole correction. Its k-mesh is 2×2 shifted for structures and 2×2 shifted for energies, which are extrapolated from a Gaussian smearing of 0.2 eV. Each energy had a search for lower electronic states. rev-vdW-DF2's also tested for a magnet, and the other methods have spin only where it found one. In a bond or a structure the slab's atoms are marked (s) and the layer's (l), and z is from the slab's highest atom under the layer alone. Atoms count as bonded within 1.22 times the sum of their covalent radii plus 0.1 Å, and hollows of different stacking aren't told apart. Wavenumbers are with the slab held still, so by the reduced mass the stretch of a bond to one of its atoms is too low, by up to about half where that atom is much the lighter. The layer is held still too, so the stretch of a heavy atom's bond to one of its light atoms can be several times too low. The layer's copies are spectators, and whatever the equation names is added to them. Every structure has that same count, which stay whole on the slab but are arranged anew, and its energy is taken against the layer alone, as its own search arranged it, which needn't be the lowest way. What is added can squeeze the spectators into the rest of a small cell, which can cost more than on a wide face at this coverage. Only a metal atom that is added, bare or in a complex, may bond to spectators, and not if one of its ligands is their like. Any other bond to one counts as another species, and so as another step. Whether such a layer would form, or last at a process's temperature, isn't tested here.", "the_layer_alone_in_rev-vdW-DF2": {"copies_by_their_bonds": {"O to 1 Si": 4}}, "known_errors": ["Against 9 binding energies of H, O and small molecules on Ru, Rh and Ir, derived from measurements, the mean absolute error was 0.33 eV (29% of the mean size) in rev-vdW-DF2, 0.49 (43%) in r²SCAN+rVV10, 0.33 (29%) in optB88-vdW and 0.29 (25%) in RPBE. In rev-vdW-DF2, all of them were too strong. RPBE's error is mostly that of NH₃ and two alkanes, which it binds too weakly or not at all. In rev-vdW-DF2, 7 differences between them of over 0.2 eV (0.61 on average) were 25% off, and 100% had the right sign. So rev-vdW-DF2 missed our pass mark (0.2 eV and 25%, with differences under 50% off and 85% right in sign). Trends between faces are barely tested. No measured case had a halogen, a precursor or a large ligand, or was on Mo or a compound.", "That check is of clean faces. Among spectators only two values were checked, water's binding among O on Ru and CO's barrier to burning among O on Rh (with 0.44 of a layer, against the measured 0.5), and the mean absolute error was 0.18 eV (20% of the mean size) in rev-vdW-DF2, 0.33 (37%) in r²SCAN+rVV10, 0.18 (21%) in optB88-vdW and 0.27 (30%) in RPBE. These are too few for a pass.", "A lower arrangement may exist. A fragment that is no step's reactant has seldom had such a start.", "Of 161 random states and tops on covered faces, a search twice as long from another seed found one lower by over 0.1 eV for 29 (18%), by 1.12 eV at most, and only a higher one for 25. It found one for 1 of the 2 that had none.", "In 14 random cases with no spin in the narrower cells, VASP's r²SCAN+rVV10 gave the saddles' heights over their two ends within 0.008 eV of this program's on average (1.0% of their mean size), and 0.04 eV at worst."], "search": "The learned potential PET-MAD relaxed 64 starts, and then 32 changes to the lowest. Some were set aside, as it bonded to a spectator (1 start). Another learned potential relaxed the lowest again. DFT relaxed 5 of the proposed structures.", "reaction": "H2O(g) → O* + H2(g)", "its_energy_eV": {"covered": {"rev-vdW-DF2": 0.03, "r²SCAN+rVV10": -0.06, "optB88-vdW": -0.02, "RPBE": 0.38, "range": "0.44 eV, 359% of their mean size (0.09 eV without RPBE)", "signs": "differ, but only by RPBE's"}, "clean": {"rev-vdW-DF2": 0.17, "r²SCAN+rVV10": 0.15, "optB88-vdW": 0.07, "RPBE": 0.47}}, "rise_from_the_clean_face_eV": {"rev-vdW-DF2": -0.14, "r²SCAN+rVV10": -0.21, "optB88-vdW": -0.09, "RPBE": -0.08, "range": "0.13 eV, 100% of their mean size (0.12 eV without RPBE)", "signs": "agree"}, "in_rev-vdW-DF2": {"bonded": "O to 1 Ir and 1 Si", "bonded_on_the_clean_face": "O to 1 Ir and 1 Si", "bonds_to_the_slab_Å": {"O1–Si(s)": [1.63], "O1–Ir(s)": [2.18]}, "bader_charge_e": -1.29, "work_function_eV": {"the_layer_alone": 4.97, "with_it": 5.28}, "wavenumbers_cm-1": "214 310 702", "to_the_nearest_spectators_Å": ["O1–H(l) 2.21", "O1–H(l) 4.36", "O1–H(l) 5.25"], "structure_Å": "O1 0.00 0.00 0.90; Ir(s) -0.36 -1.13 -0.93; Si(s) -0.18 1.28 -0.09; H(l) -1.81 -0.77 1.92; H(l) 2.19 -3.57 2.11; H(l) -3.32 -3.90 2.04"}, "run_times": ["a search for a fragment's layers with the learned potential PET-MAD (152 atoms): 7,914 s on 16 vCPUs (AMD EPYC).", "anneals by molecular dynamics, and relaxations with a learned potential, and not DFT (104 atoms): 122 s on one shared H100.", "relaxations with a learned potential, and not DFT, 2 runs (104 to 105 atoms): 1 s each on one shared H100.", "rev-vdW-DF2 relaxation of a slab in our DFT code, 10 runs (104 to 105 atoms): 87 to 175 s each on 16 vCPUs (AMD EPYC, Intel Xeon).", "rev-vdW-DF2 single point on a slab in our DFT code, with a search for lower electronic states, 5 runs (104 to 105 atoms): 79 to 518 s each on 16 vCPUs (AMD EPYC, Intel Xeon).", "a search for a fragment's poses with the learned potential PET-MAD (97 atoms): 46 s on 16 vCPUs (AMD EPYC).", "a search for a fragment's poses among spectators with the learned potential PET-MAD (105 atoms): 276 s on 16 vCPUs (Intel Xeon).", "r²SCAN+rVV10 single point on a slab in our DFT code, with a search for lower electronic states, 2 runs (104 to 105 atoms): 143 to 167 s each on 16 vCPUs (AMD EPYC, Intel Xeon).", "optB88-vdW single point on a slab in our DFT code, with a search for lower electronic states, 2 runs (104 to 105 atoms): 41 to 122 s each on 16 vCPUs (AMD EPYC, Intel Xeon).", "RPBE single point on a slab in our DFT code, with a search for lower electronic states, 2 runs (104 to 105 atoms): 29 to 43 s each on 16 vCPUs (AMD EPYC).", "rev-vdW-DF2 force constants of an adsorbate by finite differences in our DFT code (105 atoms): 227 s on 16 vCPUs (Intel Xeon)."]}